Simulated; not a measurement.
{"formula": "InTaO4", "space_group": "P2/c", "property": "the gap and the moments in HISS, a hybrid with two range separations", "method": {"name": "a middle-range hybrid, starting from the crystal as relaxed in r²SCAN", "program": "dft", "run_in": "HISS", "in_general": "HISS has exact exchange only at middle range (Lucero et al., 2012). Spin–orbit coupling and zero-point motion are left out. Allowing for those, in our tests it usually beat HSE06 in main-group semiconductors above 1.5 eV (tetrahedral ones mostly within 0.3), copper and silver halides, and wide-gap ionic crystals, though there it stays too narrow. Narrower gaps were too wide, and transition-metal oxides' by up to 3 eV. The DFT code gives the levels and the moments, and our own scripts find the band edges among them.", "caveats": ["The authors of HISS fitted its three parameters partly to the band gaps of a small set of solids, and this crystal may have been among them."]}, "notes": ["The DFT code calculated the crystal as relaxed in r²SCAN, with no atom moved, in HISS, which has exact exchange only at middle range, on PBE: at most 36%, where two electrons are 0.8 Å apart, and none where they meet or are far apart."], "structure": {"cell": {"a": 4.843, "b": 5.799, "c": 5.168, "beta": 91.31}, "sites": [["In", "2e", 0, 0.1772, 0.25], ["Ta", "2f", 0.5, 0.6733, 0.25], ["O", "4g", 0.2404, 0.1202, 0.5994], ["O", "4g", 0.2856, 0.3969, 0.0633]], "relaxed_in": "r²SCAN", "starting_structure": "a measured one from the Crystallography Open Database"}, "values": {"band_gap_by_HISS_in_eV": 6.21, "excess_of_the_least_direct_gap_over_the_band_gap_by_HISS_in_eV": 0.18}, "notes_on_the_results": {"notes": ["Band gap (HISS): 6.21 eV, indirect, from a point near k = (0.33, 0, −0.26) to a point near k = (0.13, 0, 0.45). The least direct gap is 6.39 eV, at a point near k = (0.09, 0, 0.4). r²SCAN's own gap is 4.26 eV, and its least direct gap is 4.45 eV. Here k is in the reciprocal axes of the conventional cell."]}, "run_times": {"this_calculation": ["HISS single point with band energies (12 atoms, 36 k-points, bands at 13 k-points): 53 s on 16 vCPUs (AMD EPYC)."]}}